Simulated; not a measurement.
{"formula": "HfTiGe", "space_group": "I4/mmm", "property": "magnetic ground state among collinear orders", "method": {"name": "r²SCAN", "program": "dft", "known_error": "On metals with no moment on V to Ni or in an f shell in our tests, it told rightly whether a magnet has a net moment or is an antiferromagnet in 4 of 7, gave moments to 7 of 18 that have no magnetic order, and made weak magnets' moments several times too large. Its competing phases and elements may have used any of our builds. Put on one zero, their energies agreed within 0.13 meV per atom in nine of ten, but about one magnetic run in fifty ended in another state."}, "notes": ["The moments are spins alone, and a site's is that within a sphere whose radius is about 0.4 of its atom's shortest bond.", "The values with spin–orbit coupling rest on a further run, with no atom moved and the spins started along c. All the others leave it out.", "r²SCAN can give a metal moments that are too large, or that the real one lacks, and can choose the wrong order."], "caution": "Some of these results are doubtful; see the notes after them.", "structure": {"cell": {"a": 3.805, "c": 14.711}, "sites": [["Hf", "4e", 0, 0, 0.1787], ["Ti", "4c", 0, 0.5, 0], ["Ge", "4e", 0, 0, 0.3679]], "relaxed_in": "r²SCAN", "starting_structure": "a calculated one from the Alexandria database"}, "values": {"magnetic_order": "antiferromagnetic", "kind_of_order_is_decided_in_this_method": true, "net_moment_μB_per_formula_unit": 0.0, "site_moments_μB": {"Ti": [0.71, -0.71]}, "with_spin_orbit": {"sizes_of_spin_moments_μB": {"Ti": 0.67}}, "without_it_on_the_same_k_points": {"sizes_of_spin_moments_μB": {"Ti": 0.67}}, "list_of_orders": [{"order": "the ground state's order (spins opposed in none of the Ti–Ti pairs at 2.69 Å and all at 7.36 Å)", "energy_meV_per_magnetic_atom": -7.0}, {"order": "spins opposed in none of the Ti–Ti pairs at 2.69 Å and half at 7.36 Å", "energy_meV_per_magnetic_atom": -2.9}, {"order": "spins opposed in half of the Ti–Ti pairs at 2.69 Å and half at 7.36 Å", "energy_meV_per_magnetic_atom": -0.7}, {"order": "parallel spins", "energy_meV_per_magnetic_atom": 0}]}, "ground_state": {"method": "r²SCAN", "program": "dft", "energy_above_hull_meV_per_atom": 7}, "notes_on_the_results": {"notes": ["By their coarse meshes of k-points, the list's energies can be several meV off.", "The crystal lies 7 meV per atom above another structure of this formula, one from OQMD in space group P-62m.", "Spins are parallel out to 6.02 Å, and opposed in all of the Ti–Ti pairs at 7.36 Å and in none at 7.61 Å. The spins form alternating (001) layers, 7.4 Å apart.", "This is the lowest state found from 11 collinear starts. The list's distances and energies, per Ti, are from rougher runs with fewer k-points, on the structure relaxed from parallel spins. With the two compared states relaxed and with the full k-points, this state lies 8.6 meV per Ti below parallel spins. The list leaves out further states, from +6.4 up."]}}